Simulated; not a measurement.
{"formula": "MnCu6Au2", "space_group": "C2/m", "property": "altermagnetism and spin splitting", "method": {"name": "r²SCAN", "program": "dft", "known_error": "Its classing of a given order agreed with a second analysis for all 137 antiferromagnets in our tests, so it is as sure as the calculated order and structure."}, "notes": ["The values leave out spin–orbit coupling.", "The remaining notes are on the crystal's structure and ground state.", "r²SCAN can give a metal moments that are too large, or that the real one lacks, and can choose the wrong order."], "structure": {"cell": {"a": 11.308, "b": 3.687, "c": 6.034, "beta": 108.3}, "sites": [["Mn", "2b", 0, 0.5, 0], ["Cu", "4i", 0.1737, 0, 0.9991], ["Cu", "4i", 0.2731, 0, 0.6739], ["Cu", "4i", 0.3795, 0, 0.3208], ["Au", "4i", 0.0593, 0, 0.3318]], "relaxed_in": "r²SCAN", "starting_structure": "a calculated one from the Alexandria database"}, "values": {"is_altermagnet": false, "largest_spin_moment_within_a_sphere_μB": 4.04}, "ground_state": {"method": "r²SCAN", "program": "dft", "energy_above_hull_meV_per_atom": 40, "magnetic_order": "antiferromagnetic"}, "notes_on_the_results": {"notes": ["In the calculated order, spins are parallel out to 3.69 Å, and opposed in all of the Mn–Mn pairs at 5.95 Å and in none at 6.03 Å. The real crystal's pattern can be another.", "It isn't an altermagnet, since a translation takes one spin's atoms to the other's, which makes the two spins' bands the same at every k-point. None of the orders that were searched is one."]}}